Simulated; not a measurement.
{"formula": "Sc2Mg2PdPt2Zn", "space_group": "P-4m2", "property": "plasma frequency and Fermi velocity", "method": {"name": "r²SCAN", "program": "The DFT code and BoltzTraP2 26.3.1", "known_error": "In our tests on 28 metals, its plasma frequencies missed the measured ones by 13% in the median and were mostly too high, most of all in the magnets Fe and FeSn, at 1.7 and 2.6 times the measured."}, "notes": ["BoltzTraP2 interpolated the bands from 356 irreducible k-points. The sums over the Fermi surface are at 300 K, without spin–orbit coupling. The plasma frequency is Drude's, unscreened. All electrons are taken to have one mean free path λ, which isn't calculated. Correlations that make electrons heavier are left out."], "values": {"plasma_frequency_eV": 5.46, "rms_fermi_velocity_1e5_m_per_s": 6.21, "resistivity_times_mean_free_path_1e-16_ohm_m2": 10.8, "lowest_plasma_frequency_eV": 5.42, "highest_plasma_frequency_eV": 5.53, "resistivity_times_mean_free_path_along_best_axis_1e-16_ohm_m2": 10.4, "resistivity_times_mean_free_path_along_worst_axis_1e-16_ohm_m2": 11.0}, "structure": {"cell": {"a": 4.555, "c": 6.493}, "sites": [["Sc", "2g", 0, 0.5, 0.2454], ["Mg", "2g", 0, 0.5, 0.7507], ["Pd", "1a", 0, 0, 0], ["Pt", "1b", 0.5, 0.5, 0], ["Pt", "1d", 0, 0, 0.5], ["Zn", "1c", 0.5, 0.5, 0.5]], "relaxed_in": "r²SCAN", "starting_structure": "a calculated one from the Open Quantum Materials Database"}, "ground_state": {"method": "r²SCAN", "program": "dft", "energy_above_hull_meV_per_atom": 35, "magnetic_order": "none"}, "notes_on_the_results": {"notes": ["The plasma frequency is 5.42 eV in the ab plane and 5.53 along c, with a root mean square of 5.46. On their own k-mesh, these sums have 0.50 states per eV and atom at the Fermi level.", "The resistivity times λ is 11.0 × 10⁻¹⁶ Ω m² in the ab plane and 10.4 along c, with a harmonic mean of 10.8."]}, "run_times": {"this_property": ["r²SCAN single point with band energies, 2 runs (8 atoms, 360 k-points): 18 s (bands at 60 k-points) and 27 s (bands at 144 k-points) on 4 vCPUs (AMD EPYC).", "r²SCAN single point with band energies, 3 runs (8 atoms, 360 k-points): from 14 s (bands at 356 k-points) to 19 s (bands at 320 k-points) on 16 vCPUs (AMD EPYC), summing to 51 s.", "BoltzTraP2, band interpolation and Boltzmann transport, 3 runs (8 atoms, 5 bands): from 10 s (60 irreducible k-points) to 10 s (356 irreducible k-points) on 4 vCPUs (AMD EPYC), summing to 30 s.", "Together these used 19 vCPU-minutes."]}}